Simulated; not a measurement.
{"formula": "Ti3Ni4As4", "space_group": "I-42m", "property": "refractive index and optical absorption", "method": {"name": "r²SCAN by independent particles, moved to HSE06's gap, without excitons, local fields, phonons or spin–orbit coupling", "program": "dft", "known_error": "In our tests on 54 crystals with direct gaps over 1.2 eV, it missed the refractive index measured below the gap by 3% on average, while Abbe numbers were about a quarter too high, and absorption near the edge was often only half the measured."}, "notes": ["The onsets share the error of HSE06's gap. In our tests on eight compounds of Cr, Fe, Co or Ni without moments, HSE06's gap was always wider than the measured one, by 0.5 to 2.3 eV, about as much as it lay above plain r²SCAN's."], "values": {"refractive_index_at_long_wavelengths": 4.19, "electronic_permittivity": 17.6, "refractive_index_at_589_nm": 5.55, "refractive_index_at_589_nm_by_polarisation": {"across c": 5.51, "along c": 5.67}, "birefringence_at_long_wavelengths": 0.022, "birefringence_at_589_nm": 0.158, "abbe_number": null, "onset_of_direct_absorption_at_1_per_μm_eV": 1.46, "onset_above_band_gap_eV": 0.35, "onset_of_direct_absorption_at_10_per_μm_eV": 1.77, "direct_absorption_at_589_nm_per_μm": 44, "efficiency_of_an_ideal_solar_cell_0.5_μm_thick_by_direct_absorption_percent": 23.8}, "structure": {"cell": {"a": 5.578, "c": 11.033}, "sites": [["Ti", "2a", 0, 0, 0], ["Ti", "4d", 0, 0.5, 0.25], ["Ni", "8i", 0.2447, 0.2447, 0.1273], ["As", "4c", 0, 0.5, 0], ["As", "4e", 0, 0, 0.2568]], "relaxed_in": "r²SCAN", "starting_structure": "a calculated one from the Open Quantum Materials Database"}, "ground_state": {"method": "r²SCAN", "program": "dft", "energy_above_hull_meV_per_atom": 0, "magnetic_order": "none"}, "notes_on_the_results": {"notes": ["Every transition is moved up by 0.28 eV, which makes the least direct gap 1.31 eV, as in HSE06. The band gap in HSE06 is 1.11 eV, and without phonons nothing is absorbed between the two.", "The transition across r²SCAN's least direct gap, at Γ, is forbidden or nearly so: its Kane energy 2|p|²/m is under 0.01 eV. The first transition at that point whose mean Kane energy is 1 eV or more lies 0.85 eV higher.", "The polarisations' onsets lie close together: their spread, from where one reaches 1 per μm to where all do, is 0.05 eV.", "Up to 8 eV, the mean ε₂, smoothed by 0.1 eV, has peaks of 26 at 2.4 eV, 19 at 4.0 eV and 8.6 at 6.1 eV.", "Light of 589 nm lies above the direct gap, so the index there is the real part of a complex one, which we haven't tested and which can change fast with the wavelength. The mean index doesn't rise from 656 nm to 486, where it is 5.78 and 4.12, so it has no Abbe number.", "Sunlight (AM1.5G) offers 44.0 mA/cm² above the band gap of 1.11 eV, of which a film 500 nm thick on a mirror, with no reflection at its front, absorbs 31.9 by direct transitions. With only the radiative loss of a perfect absorber with that gap, a film's efficiency would be 23.8%.", "The remaining notes are on the crystal's structure and ground state.", "At its size, the gap in r²SCAN is typically 20 to 40% too narrow, by our tests, and can be under half the real one."]}, "run_times": {"this_property": ["HSE06 single point with band energies (11 atoms, 5×5×5 k-mesh, bands at 6 k-points): 42 s on 16 vCPUs (AMD EPYC).", "r²SCAN single point with independent-particle optics (11 atoms, 200 k-points, 100-point k-mesh for the optics, 155 bands, k·p interpolation between the k-points): 78 s on 4 vCPUs (AMD EPYC).", "r²SCAN single point with independent-particle optics (11 atoms, 200 k-points, 1 k-point for the optics, 51 empty bands): 34 s on 4 vCPUs (AMD EPYC).", "Together these used 19 vCPU-minutes."]}}